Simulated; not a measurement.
{"formula": "YMnGa4", "space_group": "Cmcm", "property": "relaxed structure and formation energy", "method": {"name": "r²SCAN", "program": "dft", "known_error": "On magnetic metals in our tests, it missed measured formation enthalpies by 0.08 eV per atom and volumes by 2% on average. Its competing phases and elements may have used any of our builds. Put on one zero, their energies agreed within 0.13 meV per atom in nine of ten, but about one magnetic run in fifty ended in another state."}, "notes": ["A learned potential took the relaxation's first steps, and DFT finished it. No distortion of lower symmetry was looked for, except any that an order of spins or orbitals brings, so the crystal may be unstable against one.", "The hull is built from a list of measured and predicted phases of these elements, in the same method. Most of those were relaxed by a learned potential and then loosely by DFT, which in a few left the potential's cell as it was.", "In our tests the cohesive energies of 22 transition metals missed by 0.4 eV per atom on average, and a compound carries its elements' errors in proportion.", "The states at the Fermi level are averaged over about 0.1 eV.", "A label such as Ga1 counts that element's sites, in the structure's order.", "The formation energy is relative to hcp Y (ferromagnetic in r²SCAN, unlike the real metal; the moments lower that metal by about 40 meV per Y atom), antiferromagnetic δ-Mn (lower in r²SCAN than its usual form) and α-Ga.", "Our list of phases has no other structure of this formula, so none was compared.", "r²SCAN can give a metal moments that are too large, or that the real one lacks, and can choose the wrong order."], "values": {"formation_energy_eV_per_atom": -0.409, "energy_above_hull_meV_per_atom": 76, "cohesive_energy_eV_per_atom": 3.53, "band_gap_eV": 0.0, "states_at_fermi_level_per_eV_per_atom": 0.42, "unenhanced_sommerfeld_coefficient_mJ_per_K2_per_mol_of_atoms": 1.0, "density_g_per_cm3": 6.54, "volume_Å3_per_atom": 17.89, "magnetic_order": "antiferromagnetic", "kind_of_order_is_decided_in_this_method": true, "net_moment_μB_per_formula_unit": 0.0, "dimensions_of_bonding": 3, "is_polar": false, "nearest_neighbours_Å": {"Mn–Ga": 2.49, "Ga–Ga": 2.57, "Y–Ga": 2.96}, "neighbours": {"Y": "11 Ga at 2.96 to 3.24 Å and 2 Mn at 3.36 Å", "Mn": "7 Ga (3 at 2.49 and 4 at 2.60 Å) and 2 Y at 3.36 Å", "Ga1": "8 Ga (2 at 2.81, 4 at 2.88 and 2 at 3.19 Å) and 4 Y at 3.16 Å [cuboctahedron]", "Ga2": "1 Mn at 2.49 Å, 8 Ga (4 at 2.88 and 4 at 2.92 Å) and 3 Y (1 at 2.96 and 2 at 3.24 Å) [distorted cuboctahedron]", "Ga3": "3 Mn (1 at 2.49 and 2 at 2.60 Å), 4 Ga (1 at 2.57, 1 at 2.81 and 2 at 2.92 Å) and 2 Y at 3.00 Å"}, "shortest_distances_of_other_pairs_Å": {"Mn–Mn": 3.87}, "lowest_mixture_of_other_formulas": [{"formula": "Y2MnGa6", "space_group": "Fm-3m", "share_of_atoms": 0.75, "formation_energy_eV_per_atom": -0.586, "structure_is_by_analogy": true}, {"formula": "MnGa4", "space_group": "Im-3m", "share_of_atoms": 0.139, "formation_energy_eV_per_atom": -0.14, "structure_is_from": "the Materials Project"}, {"formula": "MnGa", "space_group": "P4/mmm", "share_of_atoms": 0.111, "formation_energy_eV_per_atom": -0.236, "structure_is_from": "the Materials Project"}], "energy_above_that_mixture_meV_per_atom": 76}, "structure": {"cell": {"a": 4.16, "b": 16.183, "c": 6.377}, "sites": [["Y", "4c", 0, 0.3911, 0.25], ["Mn", "4c", 0, 0.7279, 0.25], ["Ga", "4a", 0, 0, 0], ["Ga", "4c", 0, 0.574, 0.25], ["Ga", "8f", 0, 0.1727, 0.0487]], "relaxed_in": "r²SCAN", "before_relaxation": {"source": "a calculated one from the Alexandria database", "space_group": "Cmcm", "cell": {"a": 4.186, "b": 16.011, "c": 6.421}, "sites": [["Y", "4c", 0, 0.3857, 0.25], ["Mn", "4c", 0, 0.7255, 0.25], ["Ga", "4a", 0, 0, 0], ["Ga", "4c", 0, 0.572, 0.25], ["Ga", "8f", 0, 0.1773, 0.048]]}}, "notes_on_the_results": {"notes": ["The relaxed crystal is itself among the listed phases, one built by analogy with a form of YNiGa₄."]}, "run_times": {"relaxation_and_ground_state": ["The learned potential PET-OMat, first guess at the structure, which DFT may not use (12 atoms): 9 s on 4 vCPUs (AMD EPYC).", "r²SCAN single point (12 atoms, 48 k-points, spin-polarised): 21 s on 4 vCPUs (Intel Xeon).", "r²SCAN single point, 13 runs (spin-polarised): from 7 s (12 atoms, 240 k-points, light settings) to 42 s (24 atoms, 192 k-points) on 16 vCPUs, summing to 5.1 min.", "r²SCAN relaxation, 2 runs (spin-polarised): 22 s (12 atoms, 162 k-points, 7 steps) and 31 s (24 atoms, 100 k-points, 6 steps) on 16 vCPUs (Intel Xeon).", "r²SCAN single point with band energies (24 atoms, 192 k-points, bands at 134 k-points, spin-polarised): 2.0 min on 16 vCPUs (Intel Xeon).", "Together these used 2.2 vCPU-hours."]}}